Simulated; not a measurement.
{"formula": "YAgTe2", "space_group": "P-42_1m", "property": "point defect", "of": {"defect": "N on Te's site"}, "method": {"name": "HSE06 supercell at one k-point, with the atoms held where r²SCAN+rVV10 left them after a search in PBEsol, and corrected for its size", "program": "VASP 6.6.1, with our DFT code for the band gap and the permittivities, and pydefect 0.10.1 for the correction", "known_error": "Only two deep acceptors' levels were checked, which were 0.06 and 0.13 eV deeper than measured."}, "notes": ["Charges from +1 to −1 were calculated, in a supercell of 48 atoms whose images lie 10.1 Å apart. There, at one mean-value k-point, away from Γ, VASP relaxed ten defect structures with PBEsol, and then, with r²SCAN+rVV10, the best at each charge that the defect held. A relaxation stops, often at its first step in the second functional, once it is predicted to gain under 4 meV more in the first or 8 meV in the second, and that gain is counted. One that runs out of steps may have up to 50 meV left. The size correction (after Kumagai and Oba) uses a static permittivity of 16.3 to 17.8 by axis.", "Only the nearest neighbours are listed, so longer bonds may be left out.", "A shallow level's depth isn't the hybrid's own, since the model takes its mass and permittivity from the study in r²SCAN.", "The remaining notes are on the crystal's structure and ground state.", "r²SCAN+rVV10 puts Cu's and Ag's filled d levels too high, so such a compound's gap is typically 0.6 to 1.1 eV too narrow, and can close."], "caution": "The crystal's structure or ground state is in some doubt; see the notes after the results.", "values": {"host_band_gap_eV": 1.45, "stable_charges": [0, -1], "transition_levels": [{"charges": "0/-1", "above_valence_band_eV": 0.02, "below_conduction_band_eV": 1.43, "kind": "shallow acceptor"}]}, "structure": {"cell": {"a": 7.114, "c": 4.633}, "sites": [["Ag", "2a", 0, 0, 0], ["Y", "2c", 0, 0.5, 0.2001], ["Te", "4e", 0.2026, 0.7026, 0.7129]], "relaxed_in": "r²SCAN+rVV10", "starting_structure": "a calculated one from the Materials Project"}, "ground_state": {"method": "r²SCAN+rVV10", "program": "our DFT code", "energy_above_hull_meV_per_atom": 2, "magnetic_order": "none"}, "notes_on_the_results": {"notes": ["VASP then ran HSE06 on two of the defect's structures and on the perfect cell, with the atoms held. Those are the states that were stable in r²SCAN or might become so, and the hybrid hasn't tested any other charge. The valence-band top is the perfect cell's highest level, moved by r²SCAN's step from its k-point to the true top, and the gap of 1.4 eV is HSE06's by our DFT code. These values leave out spin–orbit coupling, which narrows the ground state's gap by 0.03 eV.", "As the Fermi level rises through the gap, the defect's charge goes from 0 to −1. (0/−1) is shallow: no deeper state of its hole was found, and a hydrogen-like model with a calculated band mass of 0.42 free-electron masses binds it by roughly 0.019 eV. No positive state was found to be stable in the gap.", "Counting from the valence-band top, the study from r²SCAN+rVV10's energies, in the same gap, has (0/−1) shallow, about 0.019 eV from the valence-band top by a hydrogen-like model.", "At a charge of −1, it has 3 Y at 2.14 to 2.19 Å, where Te had 2 Ag at 2.88 Å and 3 Y at 3.02 to 3.13 Å (of which 2 Ag are now 3.11 to 3.48 Å away), and lies 0.3 Å off the site, and 2 Y atoms have moved 1.0 to 1.1 Å towards the defect's site.", "The remaining notes are on the crystal's structure and ground state.", "Only estimates put some other structures of this formula higher, so one may still be lower. They rest on stored DFT results in our DFT code's r²SCAN, shifted by a fit to the scale of our DFT code's r²SCAN+rVV10. Only the shift depends on structures that a learned potential relaxed."]}, "run_times": {"this_property": ["Our DFT code, r²SCAN single point, 2 runs (8 atoms): 10 s (48 k-points) and 25 s (160 k-points) on 4 vCPUs.", "Our DFT code, r²SCAN single point with band energies, 5 runs (8 atoms): from 9 s (48 k-points, bands at 6 k-points) to 16 s (48 k-points, bands at 46 k-points) on 4 vCPUs, summing to 64 s.", "Our DFT code, HSE06 single point with band energies (8 atoms, 64 k-points, bands at 2 k-points): 65 s on 16 vCPUs (AMD EPYC).", "Our DFT code, r²SCAN DFPT Γ-point phonons, permittivity and Born charges with their ground state (8 atoms, 90 k-points, further k-points of its own for the field's response): 65 s on 16 vCPUs (AMD EPYC).", "pydefect, finite-size charge corrections, 10 runs: 2 s each on 4 vCPUs, summing to 20 s.", "Its runs, timed or not, include those on the perfect crystal, and the semilocal search for the defect's structures."]}}